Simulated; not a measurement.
{"formula": "CoTiWO6", "space_group": "P-31c", "property": "electric field gradients and quadrupole couplings", "method": {"name": "r²SCAN+U (U = 2.3 eV on Co, 1.4 eV on Ti and 3 eV on W)", "program": "dft", "known_error": "In our tests on 74 crystals, none a known magnet or with a U, 83 quadrupole couplings lay typically 10% from the measured ones, but small ones can be far off, and in four salts with nearly degenerate d orbitals Fe's Mössbauer splittings were mostly 1.6 to 3 times too large."}, "notes": ["The gradients are for atoms at rest. Vzz is the tensor's principal value of largest size. A coupling is the size of eQVzz/h, for the isotope's tabulated quadrupole moment Q (Stone, IAEA, INDC(NDS)-0833, 2021).", "Spin–orbit coupling is left out, which can move the gradients at and beside W. In our tests it moved some heavy elements' by next to nothing, and Bi's in Bi₂Se₃ by over half.", "We haven't compared a gradient at W with measurement, so the known error doesn't cover it.", "The gradients are those of the magnetic state, whose order, uneven filling of the orbitals or slight distortion can give a site a gradient or an asymmetry that the structure's symmetry forbids. Where it makes a site's atoms differ, the largest is given. An NQR line leaves out the hyperfine field of that order, which would split it.", "The remaining notes are on the crystal's structure and ground state.", "In our tests on oxides, the gap in r²SCAN with a U missed measured ones by 0.5 eV on average, and was about as often too wide as too narrow.", "r²SCAN+U can choose the wrong magnetic order, or give one to a crystal that really has none."], "caution": "The crystal's structure or ground state is in some doubt; see the notes after the results.", "structure": {"cell": {"a": 5.055, "c": 8.893}, "sites": [["Co", "2b", 0, 0, 0], ["Ti", "2c", "1/3", "2/3", 0.25], ["W", "2d", "2/3", "1/3", 0.25], ["O", "12i", 0.0061, 0.3565, 0.6333]], "relaxed_in": "r²SCAN+U (U = 2.3 eV on Co, 1.4 eV on Ti and 3 eV on W)", "starting_structure": "a calculated one from the Alexandria database"}, "values": {"sites": {"Co": {"Vzz_1e21_V_per_m2": 8.17, "asymmetry": 0.0, "Vzz_axis": "along c", "isotope": "59Co", "quadrupole_coupling_size_MHz": 83.0, "highest_NQR_line_MHz": 17.8}, "Ti": {"Vzz_1e21_V_per_m2": 1.31, "asymmetry": 0.0, "isotope": "49Ti", "quadrupole_coupling_size_MHz": 7.81, "highest_NQR_line_MHz": 1.67}, "W": {"Vzz_1e21_V_per_m2": 11.6, "asymmetry": 0.0}, "O": {"Vzz_1e21_V_per_m2": 2.99, "asymmetry": 0.63, "isotope": "17O", "quadrupole_coupling_size_MHz": 1.85, "highest_NQR_line_MHz": 0.521}}}, "ground_state": {"method": "r²SCAN+U", "program": "dft", "energy_above_hull_meV_per_atom": 79, "magnetic_order": "antiferromagnetic"}, "notes_on_the_results": {"notes": ["By Löwdin's projections, Co's d orbitals hold 7.17 electrons, and dxy + dx²−y² − (dxz + dyz)/2 − dz² is +0.29, with z along the axis of Vzz. These counts move charge from anions to cations, so they compare only between sites with like neighbours, and to about 0.03 electron. A positive imbalance makes Vzz more positive, but uneven p orbitals, which aren't counted, often outweigh it.", "The remaining notes are on the crystal's structure and ground state.", "The electrons with a U may settle in several states, and this is the lowest that a search found in this cell."]}, "run_times": {"this_property": ["r²SCAN+U single point with electric field gradients (18 atoms, 320 k-points, spin-polarised): 23 s on 16 vCPUs (AMD EPYC).", "r²SCAN+U single point (18 atoms, 320 k-points, spin-polarised): 31 s on 16 vCPUs (AMD EPYC).", "Together these used 14 vCPU-minutes."]}}